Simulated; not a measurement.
{"formula": "Ca2Pt3ZnSi4", "space_group": "P-4m2", "property": "orbital make-up of the electronic states", "method": {"name": "r²SCAN, with Löwdin's projections of the states", "program": "our DFT code", "known_error": "In our tests on 61 crystals, our DFT code and VASP agreed within 0.05 eV on a centre and 1 point on a share nine times in ten, but another choice of orbitals often changes a share by 10 to 60% of itself, and typically moves a centre by 0.1 eV, or by 0.3 for an early metal's d and 0.7 for a metal's p."}, "notes": ["Our DFT code projects the states on free atoms' orbitals, made orthogonal by Löwdin's method, and our own script averages over energy, so counts and shares are approximate.", "A shell's centre is the mean energy of the middle 80% of its filled states, over all its element's atoms, and its marks are the means around their 10% and 90% points. Its count includes its share of the bonds, so a formally empty shell has one too.", "In our tests against measurement (in arXiv:1505.05245 and arXiv:2007.11150), r²SCAN put the d states of Zn and Cd 1.6 to 3.2 eV too high.", "Energies are from the Fermi level, and states are counted down to −12 eV, or −17 for Zn 3d and Si 3p. A shell may have gaps between its marks, so its centre is a mean and needn't be a level. Weight in a distant band can pull a mark far out, and the centre too.", "Densities of states are of both spins, and are converged to about 5%, except beside narrow peaks and in dips. Those at the Fermi level are averaged over about 0.1 eV, so beside a steep edge they take in its tail.", "The rest of the states lies in shells that aren't named, such as most elements' outer s, or in no orbital, as between the atoms. Most metals' empty p shells aren't projected on, so their neighbours' counts and shares take in part of that weight.", "The empty d shell of Ca is projected on for the shares, and not for the counts.", "The d shell of Ca is wide enough to take in part of the neighbours' states, so its weight at the Fermi level can be too high.", "These states are calculated without spin–orbit coupling, which would split Pt 5d."], "structure": {"cell": {"a": 4.161, "c": 10.056}, "sites": [["Ca", "2g", 0, 0.5, 0.25], ["Pt", "1a", 0, 0, 0], ["Pt", "2g", 0, 0.5, 0.6236], ["Zn", "1b", 0.5, 0.5, 0], ["Si", "1c", 0.5, 0.5, 0.5], ["Si", "1d", 0, 0, 0.5], ["Si", "2g", 0, 0.5, 0.8625]], "relaxed_in": "r²SCAN", "starting_structure": "a calculated one from the Alexandria database"}, "values": {"filled_shells": {"Pt 5d": {"electrons_per_atom": 9.1, "centre_eV": -4.38, "lower_mark_eV": -6.5, "upper_mark_eV": -2.1}, "Zn 3d": {"electrons_per_atom": 9.9, "centre_eV": -7.72, "lower_mark_eV": -8.1, "upper_mark_eV": -7.2}, "Si 3p": {"electrons_per_atom": 3.2, "centre_eV": -3.74, "lower_mark_eV": -7.3, "upper_mark_eV": -0.6}}, "states_at_the_fermi_level_per_eV_per_atom": 0.35, "mean_states_per_eV_per_atom_in_ranges_from_the_fermi_level": {"−1.5 to 0 eV": 0.44, "−0.3 to 0 eV": 0.38, "0 to 0.3 eV": 0.35, "0 to 1.5 eV": 0.28}, "shares_at_the_fermi_level_percent": {"Si 3p": 45, "Pt 5d": 20, "Ca 3d": 18, "the rest": 16}, "states_at_the_fermi_level_per_eV_per_atom_of_its_element": {"Ca 3d": 0.32, "Pt 5d": 0.24, "Zn 3d": 0.018, "Si 3p": 0.4}}, "ground_state": {"method": "r²SCAN", "program": "our DFT code", "energy_above_hull_meV_per_atom": 0, "magnetic_order": "none"}, "notes_on_the_results": {"notes": ["Within 1.5 eV of the Fermi level the density of states, per eV and atom and averaged over about 0.1 eV, is highest (0.53) at −0.75 eV. Within 1.5 eV of the Fermi level it is lowest (0.24) at the upper end of that range."]}, "run_times": {"this_property": ["Our DFT code, r²SCAN single point with density of states, 2 runs (10 atoms, 324 k-points, 1,792-point k-mesh for the density of states): 22 to 33 s each on 16 vCPUs (AMD EPYC).", "Of these, the runs added for the analysis of the shells (methods run: r²SCAN) used 8.8 vCPU-minutes.", "Of these, the runs added for the analysis of the Fermi level (methods run: r²SCAN) used 5.9 vCPU-minutes.", "A calculation may also rest on runs that weren't added for it."]}}